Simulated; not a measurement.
{"reaction": "[In(H₂O)₆]³⁺ + NH₂OH ⇌ [In(NH₂OH)(H₂O)₅]³⁺ + H₂O", "what": "Binding of NH₂OH, to give In(III) with 1 × hydroxylamine, at a net charge of +3", "ligand": {"name": "hydroxylamine", "as_a_neutral_molecule": "NH₂OH", "SMILES_without_its_movable_protons,_and_with_its_donors_numbered": "[NH2:1][O-:2]"}, "about": "An equilibrium in water at 25 °C and infinite dilution, of the sort that decides what wet etches, cleans and polishes dissolve and keep in solution. A complex here has one central atom, and is given in its lowest form found, with whatever number of bound waters that has. Ions and ligands are crossed to fill series, so many of these species would really precipitate, polymerise or react further, or form too slowly to be seen, and none of that is considered.", "series": ["Binding of NH₂OH, to give M(III) with 1 × hydroxylamine, at a net charge of +3", "Binding of L, with a charge of 0, to give In(III) with 1 × L, at a net charge of +3", "Binding of NH₂OH, to give In(III) with n × hydroxylamine, at a net charge of +3"], "method": {"solvent": "There are two models of the water, both inside a continuum. The fuller one gives each solute 12 explicit outer waters, beyond any that are bound to its centre. The other has no outer waters. The continuum has no hydrogen bonds, and hydrates small or highly charged ions too weakly, so without outer waters a reaction that neutralises charge is often too favourable by many powers of ten.", "structures": "The learned potential OrbMol-v2, with a cheap continuum and corrections from DFT, searched the number of bound waters, the donors, the protons' places, the shape and the conformation. The lowest forms were then relaxed in B3LYP-D4 by PySCF, in C-PCM water with SMD's radii, with def2-SVP on H to F, def2-TZVP on heavier atoms (less the main groups' f functions), and diffuse functions on N, chalcogens and halogens. They were ranked by their free energy in ωB97M-V, the main method, less 8 kJ/mol for each bound water, which is our estimate of its gain from outer waters. The lowest was given outer waters, as were any close second and any likely form with one or two more bound waters, which may last only among outer ones. The lowest of those was then taken, by that method and the potential's vibrations, or by DFT's own where those were in doubt. It's used in every method. The model with no outer waters uses the form from which that cluster was begun, which needn't be its own lowest. Except under its clusters, a species is described below as it is with no outer waters.", "outer_waters": "The learned potential searched about 250 arrangements of the outer waters on that form, and B3LYP-D4 relaxed the whole of the likeliest cluster in which the solute keeps its protons and ligands. Its vibrations are from one-sided differences of DFT's forces, less the potential's estimate of their anharmonic error. A solute X has the chemical potential of X(H₂O)₁₂, less that of (H₂O)₁₂ at a twelfth of the liquid's concentration. One minimum so stands for the liquid's many arrangements. Bound waters may come off as it relaxes, which leaves more than 12 outer ones, and those further ones are subtracted at water's own chemical potential. The solute's conformation isn't searched again among the waters, so it may keep an inner hydrogen bond that they would really open. A free ligand, or an ion with only water's ligands, usually has the mean of two or three independent searches. Any CCSD(T) value with outer waters is ωB97M-V's, plus what CCSD(T) changes in the reaction without them, in which each proton is for this counted as H₃O⁺ less H₂O. There is none if a species has another form among the waters.", "free_energies": "All methods share the terms for nuclear motion: a rigid rotor with B3LYP-D4's unscaled harmonic vibrations, from differences of its forces, with Grimme's free-rotor entropy for modes under about 100 cm⁻¹. Small imaginary wavenumbers, which waters' nearly free turns often give, count as real. The terms include the spin's multiplicity and the symmetry number, which for a complex and its clusters is that of its donors on the nearest ideal polyhedron, halved if it's chiral and its ligand isn't. A linear complex has the whole molecule's, if that is larger. Other forms, conformers and orbital degeneracy aren't counted. Solutes are at 1 mol/L, and water is the pure liquid.", "energies": "Final energies are single points by PySCF, in the def2-TZVPD basis with density fitting, in SMD's continuum of water at 25 °C, with SMD18's radii for Br and I and at least 2 Å for each metal. Elements past Kr have def2's scalar-relativistic core potentials, and there is no other relativity, no spin–orbit coupling and no counterpoise correction. The second continuum is C-PCM, with 1.2 times the van der Waals radii (1.32 Å for H, and at least 2.4 Å for metals) and no surface tensions. The values in a vacuum are on the same structures. There most ions with two or more negative charges don't bind their last electrons, which only the basis holds in. CCSD(T) is a composite estimate of its basis limit in a vacuum, with ωB97M-V's solvation energy added: Hartree–Fock in quadruple zeta, MP2's correlation extrapolated from triple and quadruple zeta (both by PySCF), and Psi4's DLPNO-CCSD(T) less its local MP2 in triple zeta, with its normal cut-offs, but for a tight one on pairs and looser ones on triples. The bases are jun-cc-pV(n+d)Z for H, B to F and Al to Cl, cc-pwCVnZ for the d block, and aug-cc-pwCVnZ less its highest diffuse shell for the heavier p block, with core potentials from Cu on. The d block's outer cores and the heavier p block's d shells are correlated, and other cores are frozen. On 14 small reactions of ours, the local approximation was 0.014 eV (0.6% of their mean size) from canonical CCSD(T) on average, and at most 0.04 eV (3%), and bound every complex a little too weakly.", "water": "With outer waters, a water molecule's chemical potential is the step from (H₂O)₁₂ to (H₂O)₁₃, by the means of about 16 searches of each. Without them, it's that of one molecule in the continuum, at 55.34 mol/L.", "properties": "Charges, spins and Wiberg's bond orders are of ωB97M-V's orbitals in SMD, in intrinsic atomic orbitals that are built on the free atoms' Hartree–Fock orbitals. The frontier levels are that calculation's too, where the lowest empty one is often a diffuse state, and the dipole is about the centre of mass.", "tests": "Of 464 species that were searched again with twice the starts, 13 came out over 14 kJ/mol lower with outer waters, which is 2.5 powers of ten in a constant, and 13 as much higher. The largest fall was 25 kJ/mol. Of 925 searches of outer waters on ions that had several, 1 ended over 25 kJ/mol above their middle one, or the lower of two. Such a stray is left out, but wouldn't be noticed in a complex with a ligand, which nearly always has only one. In 189 reactions with no outer waters, ωB97M-V/def2-QZVPPD was 2.9 kJ/mol from the main method on average (4.2% of their free energies' mean size). In 189 reactions with no outer waters, ωB97M-V by Psi4 was 0.9 kJ/mol from the main method on average (1.3% of their free energies' mean size).", "runs": "The runs below include those on rival forms, whose warnings needn't apply to the forms that are used."}, "results": [{"model": "with 12 outer waters", "equation": "[In(H₂O)₆]³⁺ + NH₂OH ⇌ [In(NH₂OH)(H₂O)₅]³⁺ + H₂O", "known_error": "Against 553 binding constants that were measured, or follow from measured constants, ωB97M-V's values with 12 outer waters were 2.5 powers of ten off on average (50% of their mean size), with a mean error of +1.8. The other methods' average misses were: PBE0-D3(BJ) 3.3, r²SCAN-D4 2.9, CCSD(T) 2.5 (on 131). Between like-charged cases that differ only in the ion or the ligand, the 2741 changes were off by 67% of their measured mean size, and 92% of the 1754 of a power of ten or more had the right sign. Within one oxidation state, the 2708 changes were off by 67% of their measured mean size, and 92% of the 1736 of a power of ten or more had the right sign. The check of ωB97M-V, whose marks were 2 powers of ten, 50% and 85%, was missed. For the 270 with a ligand that we class, like this one, as binding by one donor, the mean error was +0.3, with a standard deviation of 1.9. For the 17 with this ion, the mean error was +0.4, with a standard deviation of 2.4. Too few have this case's charges or this ligand to give an error for those.", "scatter": "Independent searches of one solute's outer waters scatter by about 6 kJ/mol, which here is a standard deviation of about 1.4 in the value.", "log₁₀ K of binding": {"ωB97M-V": 3.7, "PBE0-D3(BJ)": 4.0, "r²SCAN-D4": 3.9, "CCSD(T)": 4.0}, "agreement": "The 4 methods agree in sign, and span 0.3, or 8% of ωB97M-V's value. They share the structures and the model of the water, whose errors aren't in that spread."}, {"model": "with no outer waters", "equation": "[In(H₂O)₆]³⁺ + NH₂OH ⇌ [In(NH₂OH)(H₂O)₅]³⁺ + H₂O", "known_error": "Against 553 binding constants that were measured, or follow from measured constants, ωB97M-V's values with no outer waters were 9.3 powers of ten off on average (185% of their mean size), with a mean error of +9.3. The other methods' average misses were: PBE0-D3(BJ) 10.0, r²SCAN-D4 10.1, LC-ωPBE-D3(BJ) 10.4, CCSD(T) 9.1 (on 188). Between like-charged cases that differ only in the ion or the ligand, the 2741 changes were off by 121% of their measured mean size, and 93% of the 1754 of a power of ten or more had the right sign. Within one oxidation state, the 2708 changes were off by 120% of their measured mean size, and 93% of the 1736 of a power of ten or more had the right sign. The check of ωB97M-V, whose marks were 2 powers of ten, 50% and 85%, was missed. For the 270 with a ligand that we class, like this one, as binding by one donor, the mean error was +6.9, with a standard deviation of 5.1. For the 17 with this ion, the mean error was +11.2, with a standard deviation of 5.1. Too few have this case's charges or this ligand to give an error for those.", "log₁₀ K of binding": {"ωB97M-V": 3.3, "PBE0-D3(BJ)": 4.3, "r²SCAN-D4": 4.3, "LC-ωPBE-D3(BJ)": 4.1, "CCSD(T)": 3.7}, "agreement": "The 5 methods agree in sign, and span 1.0, or 30% of ωB97M-V's value. They share the structures and the model of the water, whose errors aren't in that spread.", "in_another_continuum": {"ωB97M-V in C-PCM": 5.9}}], "free_energy's_parts_kJ_per_mol": {"ωB97M-V energy in a vacuum": -90.6, "ωB97M-V SMD solvation": 53.5, "B3LYP-D4 nuclear motion, with spin and symmetry": 18.1, "total with no outer waters": -19.1, "ωB97M-V change to the model with outer waters": -1.9, "total with 12 outer waters": -21.0}, "species": [{"species": "[In(H₂O)₆]³⁺", "spin": "singlet", "coordination_number": 6, "shape": "octahedral", "bonds_to_the_centre": [{"donor": "H₂O", "B3LYP-D4_lengths_Å": [2.191, 2.192, 2.193, 2.193, 2.197, 2.199], "ωB97M-V_bond_orders": [0.33, 0.33, 0.33, 0.33, 0.33, 0.33]}], "ωB97M-V_charges_e": {"In": 1.79, "H₂O, on average": 0.2}, "most_positive_proton": {"on": "O", "ωB97M-V_charge_e": 0.451, "B3LYP-D4_bond_length_Å": 0.974}, "ωB97M-V_levels_eV": {"highest filled": -13.05, "lowest empty": -0.287}, "ωB97M-V_dipole_D": 6.04, "ωB97M-V_SMD_solvation_energy_kJ_per_mol": -1974.4, "CCSD_T1_diagnostic": 0.0109, "B3LYP-D4_zero_point_energy_kJ_per_mol": 389.9, "symmetry_number": 24, "searched": {"relaxations by the learned potential": 264, "constitutions ranked by DFT": 9, "forms that DFT began to relax": 6}, "other_forms": [{"form": "[In(H₂O)₇]³⁺", "spin": "singlet", "shape": "capped trigonal prismatic", "donors": {"H₂O": 7}, "free_energy_above_it_with_no_outer_waters_kJ_per_mol": {"ωB97M-V": 15.3, "PBE0-D3(BJ)": 21.7, "r²SCAN-D4": 11.4, "LC-ωPBE-D3(BJ)": 23.9}}, {"form": "[In(H₂O)₈]³⁺", "spin": "singlet", "shape": "square antiprismatic", "donors": {"H₂O": 8}, "free_energy_above_it_with_no_outer_waters_kJ_per_mol": {"ωB97M-V": 23.5, "PBE0-D3(BJ)": 35.5, "r²SCAN-D4": 18.6, "LC-ωPBE-D3(BJ)": 40.1}}], "forms_compared_with_outer_waters": {"about": "Each is from its own search, and as DFT left it. Their free energies are by ωB97M-V and the learned potential's vibrations, and are unsure by about 10 kJ/mol. ", "forms": [{"form": "[In(H₂O)₆]³⁺", "spin": "singlet", "shape": "octahedral", "donors": {"H₂O": 6}, "free_energy_kJ_per_mol": 0}, {"form": "[In(H₂O)₈]³⁺", "spin": "singlet", "shape": "dodecahedral", "donors": {"H₂O": 8}}]}, "its_clusters_with_outer_waters": [{"hydrogen_bonds_given_to_the_outer_waters": 12, "hydrogen_bonds_taken_from_them": 3, "ωB97M-V_charge_on_them_e": 0.91, "B3LYP-D4_bonds_to_the_centre_Å": {"H₂O": [2.196, 2.199, 2.2, 2.203, 2.204, 2.215]}, "ωB97M-V_chemical_potential_less_that_with_no_outer_waters_kJ_per_mol": -68.6}, {"hydrogen_bonds_given_to_the_outer_waters": 12, "hydrogen_bonds_taken_from_them": 2, "ωB97M-V_charge_on_them_e": 0.98, "B3LYP-D4_bonds_to_the_centre_Å": {"H₂O": [2.168, 2.185, 2.198, 2.198, 2.219, 2.233]}, "ωB97M-V_chemical_potential_less_that_with_no_outer_waters_kJ_per_mol": -74.7}]}, {"species": "NH₂OH", "spin": "singlet", "the_ligands'_movable_protons_are_on": {"O on N": 1}, "most_positive_proton": {"on": "O", "ωB97M-V_charge_e": 0.421, "B3LYP-D4_bond_length_Å": 0.969}, "ωB97M-V_most_negative_donor's_charge_e": -0.55, "ωB97M-V_levels_eV": {"highest filled": -10.035, "lowest empty": 1.509}, "ωB97M-V_dipole_D": 0.78, "ωB97M-V_SMD_solvation_energy_kJ_per_mol": -21.9, "CCSD_T1_diagnostic": 0.0104, "B3LYP-D4_zero_point_energy_kJ_per_mol": 104.1, "symmetry_number": 1, "searched": {"relaxations by the learned potential": 132, "constitutions ranked by DFT": 2, "forms that DFT began to relax": 3}, "its_clusters_with_outer_waters": [{"hydrogen_bonds_given_to_the_outer_waters": 2, "hydrogen_bonds_taken_from_them": 2, "ωB97M-V_charge_on_them_e": -0.06, "ωB97M-V_chemical_potential_less_that_with_no_outer_waters_kJ_per_mol": 6.5}, {"hydrogen_bonds_given_to_the_outer_waters": 2, "hydrogen_bonds_taken_from_them": 2, "ωB97M-V_charge_on_them_e": -0.05, "ωB97M-V_chemical_potential_less_that_with_no_outer_waters_kJ_per_mol": 9.8}, {"hydrogen_bonds_given_to_the_outer_waters": 1, "hydrogen_bonds_taken_from_them": 2, "ωB97M-V_charge_on_them_e": -0.06, "ωB97M-V_chemical_potential_less_that_with_no_outer_waters_kJ_per_mol": 15.2}]}, {"species": "[In(NH₂OH)(H₂O)₅]³⁺", "spin": "singlet", "coordination_number": 6, "shape": "octahedral", "opposite_each_other": ["H₂O and H₂O", "H₂O and H₂O", "H₂O and O on N of NH₂OH"], "bonds_to_the_centre": [{"donor": "O on N of NH₂OH", "B3LYP-D4_lengths_Å": [2.117], "ωB97M-V_bond_orders": [0.47]}, {"donor": "H₂O", "B3LYP-D4_lengths_Å": [2.196, 2.204, 2.21, 2.216, 2.235], "ωB97M-V_bond_orders": [0.32, 0.32, 0.31, 0.31, 0.29]}], "ωB97M-V_charges_e": {"In": 1.73, "NH₂OH": 0.29, "H₂O, on average": 0.2}, "the_ligands'_movable_protons_are_on": {"amine N": 1}, "most_positive_proton": {"on": "O", "ωB97M-V_charge_e": 0.451, "B3LYP-D4_bond_length_Å": 0.974}, "ωB97M-V_levels_eV": {"highest filled": -11.389, "lowest empty": -0.187}, "ωB97M-V_dipole_D": 9.99, "ωB97M-V_SMD_solvation_energy_kJ_per_mol": -1912.0, "CCSD_T1_diagnostic": 0.0117, "B3LYP-D4_zero_point_energy_kJ_per_mol": 440.8, "symmetry_number": 4, "searched": {"relaxations by the learned potential": 528, "constitutions ranked by DFT": 51, "forms that DFT began to relax": 10}, "other_forms": [{"form": "[In(NH₂OH)(H₂O)₆]³⁺", "spin": "singlet", "shape": "capped octahedral", "donors": {"O on N of NH₂OH": 1, "H₂O": 6}, "the_ligands'_movable_protons_are_on": {"amine N": 1}, "free_energy_above_it_with_no_outer_waters_kJ_per_mol": {"ωB97M-V": 10.5, "PBE0-D3(BJ)": 17.4, "r²SCAN-D4": 7.2, "LC-ωPBE-D3(BJ)": 19.9}}], "B3LYP-D4_harmonic_wavenumbers_cm⁻¹": "41 56 62 75 83 91 105 108 114 119 126 130 139 150 165 221 258 311 321 367 369 389 430 436 479 486 493 503 612 665 669 675 679 1068 1196 1214 1539 1568 1571 1575 1577 1578 1582 1587 3320 3411 3452 3712 3715 3716 3719 3721 3786 3788 3792 3792 3793", "B3LYP-D4_atoms_Å": "In 0.000 0.000 0.000; N 2.813 -0.641 0.956; O 2.116 0.004 -0.059; H 3.624 -0.068 1.236; H 3.166 -1.558 0.635; O 0.121 -0.752 2.101; O -0.087 0.752 -2.062; O -0.063 2.094 0.705; O -0.166 -2.064 -0.790; O -2.198 0.032 0.154; H 2.226 -0.801 1.795; H -0.288 -1.618 2.277; H -0.201 -0.146 2.791; H -0.517 0.157 -2.702; H -0.509 1.623 -2.170; H 0.722 2.375 1.208; H -0.836 2.337 1.245; H 0.656 -2.584 -0.747; H -0.858 -2.615 -0.383; H -2.676 -0.190 -0.665; H -2.566 -0.544 0.848", "forms_compared_with_outer_waters": {"about": "Each is from its own search, and as DFT left it. Their free energies are by ωB97M-V and the learned potential's vibrations, and are unsure by about 10 kJ/mol. ", "forms": [{"form": "[In(NH₂OH)(H₂O)₅]³⁺", "spin": "singlet", "shape": "octahedral", "donors": {"O on N of NH₂OH": 1, "H₂O": 5}, "the_ligands'_movable_protons_are_on": {"amine N": 1}, "free_energy_kJ_per_mol": 0}, {"form": "[In(NH₂OH)(H₂O)₆]³⁺", "spin": "singlet", "shape": "capped trigonal prismatic", "donors": {"O on N of NH₂OH": 1, "H₂O": 6}, "the_ligands'_movable_protons_are_on": {"amine N": 1}, "free_energy_kJ_per_mol": 33}]}, "its_clusters_with_outer_waters": [{"hydrogen_bonds_given_to_the_outer_waters": 12, "hydrogen_bonds_taken_from_them": 2, "ωB97M-V_charge_on_them_e": 0.92, "B3LYP-D4_bonds_to_the_centre_Å": {"O on N of NH₂OH": [2.139], "H₂O": [2.178, 2.204, 2.215, 2.218, 2.219]}, "ωB97M-V_chemical_potential_less_that_with_no_outer_waters_kJ_per_mol": -72.1}], "the_first_cluster's_B3LYP-D4_atoms_Å": "In 0.000 0.000 0.000; N 2.838 -0.854 0.675; O 2.136 0.105 -0.056; H 3.671 -0.394 1.097; H 3.101 -1.643 0.053; O 0.204 -1.269 1.804; O -0.007 1.214 -1.839; O -0.106 1.835 1.244; O 0.031 -1.836 -1.245; O -2.177 0.078 0.005; H 2.257 -1.245 1.435; H -0.512 -1.954 1.916; H 0.317 -0.786 2.670; H -0.488 0.735 -2.566; H -0.452 2.088 -1.670; H 0.760 1.989 1.711; H -0.783 1.719 1.983; H 0.912 -2.296 -1.257; H -0.674 -2.509 -1.037; H -2.634 -0.411 -0.734; H -2.622 -0.199 0.854; O -3.287 -1.282 -2.013; H -2.658 -1.020 -2.732; H -4.180 -1.071 -2.325; O 2.141 2.056 2.742; H 2.297 2.898 3.195; H 3.025 1.746 2.429; O -0.635 -0.788 -6.171; H -0.839 -1.658 -6.548; H 0.290 -0.627 -6.419; O -2.100 -3.378 -0.739; H -2.705 -2.764 -1.220; H -2.196 -4.246 -1.160; O -1.722 1.399 3.291; H -1.004 0.954 3.790; H -2.322 0.668 3.022; O 4.562 1.040 1.874; H 5.051 1.606 1.255; H 5.192 0.839 2.584; O -3.249 -0.710 2.315; H -2.865 -1.621 2.325; H -4.210 -0.811 2.382; O 2.514 -2.910 -1.289; H 2.916 -2.840 -2.170; H 2.603 -3.846 -1.046; O 0.652 0.151 4.024; H 1.058 -0.262 4.800; H 1.291 0.830 3.694; O -1.138 -0.573 -3.490; H -0.593 -1.216 -2.996; H -0.928 -0.687 -4.449; O -1.834 -2.992 1.942; H -1.995 -3.252 1.000; H -1.804 -3.811 2.458; O -1.049 3.469 -0.843; H -0.717 3.123 0.014; H -0.547 4.283 -1.003"}], "run_times": ["a search by a learned potential (OrbMol-v2, with a cheap continuum), with single points by B3LYP-D4 in C-PCM water in PySCF, 4 runs (3 to 27 atoms): 18 to 458 s each on 8 vCPUs (AMD EPYC).", "relaxation of the likeliest forms by B3LYP-D4 in C-PCM water, in PySCF, 4 runs (19 to 27 atoms): 99 to 702 s each on 8 vCPUs (AMD EPYC, Intel Xeon).", "a search by a learned potential (OrbMol-v2, with a cheap continuum), with single points and forces by B3LYP-D4 in C-PCM water in PySCF, 3 runs (25 to 27 atoms): 411 to 476 s each on 8 vCPUs (AMD EPYC, Intel Xeon).", "relaxation of the likeliest forms by B3LYP-D4 in C-PCM water, in PySCF, 2 runs (3 to 5 atoms): 17 to 33 s each on 4 vCPUs (AMD EPYC).", "vibrations by B3LYP-D4 in C-PCM water, in PySCF, 2 runs (3 to 5 atoms): 5 to 11 s each on 4 vCPUs (AMD EPYC).", "def2-TZVPD single points in PySCF, in four functionals in SMD water, and in ωB97M-V also in C-PCM and a vacuum, 12 runs (3 to 27 atoms): 11 to 1,001 s each on 4 vCPUs (AMD EPYC, Intel Xeon).", "vibrations by B3LYP-D4 in C-PCM water, in PySCF, 5 runs (19 to 25 atoms): 238 to 566 s each on 16 vCPUs (AMD EPYC, Intel Xeon).", "a search of outer waters by a learned potential (OrbMol-v2, with a cheap continuum), 9 runs (41 to 61 atoms): 557 to 1,426 s each on 32 vCPUs (AMD EPYC, Intel Xeon).", "relaxation with outer waters by B3LYP-D4 in C-PCM water, in PySCF, 9 runs (41 to 61 atoms): 406 to 1,787 s each on 16 vCPUs (AMD EPYC, Intel Xeon).", "def2-TZVPD single points in PySCF, in three functionals in SMD water, 2 runs (55 atoms): 1,072 to 1,727 s each on 16 vCPUs (AMD EPYC).", "def2-TZVPD single points in PySCF, in three functionals in SMD water, 4 runs (57 to 61 atoms): 667 to 1,000 s each on 32 vCPUs (AMD EPYC, Intel Xeon).", "vibrations with outer waters by B3LYP-D4 in C-PCM water, in PySCF, 9 runs (41 to 57 atoms): 809 to 2,308 s each on 32 vCPUs (AMD EPYC, Intel Xeon).", "def2-TZVPD single points in PySCF, in three functionals in SMD water, 3 runs (41 atoms): 702 to 901 s each on 8 vCPUs (AMD EPYC, Intel Xeon)."]}